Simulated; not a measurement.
{"formula": "Ca4Sb2Te", "space_group": "I-42d", "property": "large polarons", "method": {"name": "r²SCAN+rVV10, by Fröhlich's model and Feynman's solution of it, from the band masses, the Born charges and the vibrations at Γ, with the response to a field in r²SCAN", "program": "dft", "known_error": "In our tests on six simple semiconductors and halides, the electrons' coupling lay within 20% of the value that follows from measurements in five (listed by Devreese, arXiv:cond-mat/0004497) and was half of it in CuCl (whose measured phonon we took from memory), and holes, edges of d or f bands and compounds of Pb, Bi or Po weren't tested."}, "notes": ["Spin–orbit coupling is left out. Where an edge is made of the levels of Sb or Te, other than s levels, it can change that carrier's mass severalfold, and the other values change with the mass.", "Masses are in electron masses, at the polar phonons' energy from each band edge, and α is the Fröhlich coupling. The model leaves out short-range forces, which can trap a carrier whatever its α.", "Here k is in the reciprocal vectors of the cell that is given.", "The remaining notes are on the crystal's structure and ground state.", "The gap in r²SCAN+rVV10 is typically 20 to 30% too narrow, by our tests.", "With spin–orbit coupling a gap in r²SCAN+rVV10 is usually too narrow, so it needn't be nearer the real one than the gap without."], "structure": {"cell": {"a": 9.439, "c": 9.434}, "sites": [["Ca", "16e", 0.0753, 0.1745, 0.3075], ["Sb", "8d", 0.3686, 0.25, 0.125], ["Te", "4a", 0, 0, 0]], "relaxed_in": "r²SCAN+rVV10", "starting_structure": "a calculated one from the Alexandria database"}, "values": {"electron_frohlich_coupling": 1.3, "electron_polaron_binding_meV": 33, "electron_polaron_mass_m_e": 1.4, "hole_frohlich_coupling": 0.793, "hole_polaron_binding_meV": 20, "hole_polaron_mass_m_e": 0.48, "mean_longitudinal_polar_phonon_meV": 25}, "ground_state": {"method": "r²SCAN+rVV10", "program": "dft", "energy_above_hull_meV_per_atom": 0, "magnetic_order": "none"}, "notes_on_the_results": {"notes": ["ε∞ is 8.80 and ε₀ is 17.0, and 1/ε∞ − 1/ε₀, as a mean over directions, is 0.0547. The longitudinal polar modes that screen most lie at about 26 meV.", "Electrons, at a point near k = (0.73, 0.27, 0.2): the conductivity mass is 1.1, and α uses ⟨√m⟩² = 1.0. Summed over the polar modes, α is 1.30, and with a mean phonon of 25 meV the length √(ħ/2mω) is 12.4 Å. The polaron is bound by 32.6 meV, and its mass is 1.4.", "Holes, at Γ: the conductivity mass is 0.41, and α uses ⟨√m⟩² = 0.38, over 2 bands. Summed over the polar modes, α is 0.79, and with a mean phonon of 25 meV the length √(ħ/2mω) is 20.3 Å. The polaron is bound by 19.7 meV, and its mass is 0.48. By direction and band, the masses run from about 0.14 to 0.73 or more, so one mass stands for them only roughly.", "Each band within 0.12 eV of an edge is calculated out to 0.4 Å⁻¹ from it, and interpolated smoothly between the calculated directions. The conductivity mass is from the carriers' mean squared speed in those bands, by Boltzmann's weights. Their kT is set to two fifths of the phonons' energy, so that a parabolic band's current would be carried at that energy.", "For the coupling and the range of masses, a band is taken as a parabola in each direction, which understates α and the polaron's mass where it flattens further out. Where it doesn't reach the phonons' energy, the parabola is fitted where it comes nearest to that, and is rough. In the coupling, a split-off band counts by its Boltzmann factor at 300 K, or is left out if it's over 0.04 eV away and flat in some direction. A polaron's mass is the conductivity mass times the factor that Feynman's whole solution gives for the ellipsoid that best fits its band."]}, "run_times": {"this_property": ["r²SCAN+rVV10 finite-difference Γ-point phonons with their ground state (14 atoms, 32 k-points): 65 s on 16 vCPUs (AMD EPYC).", "r²SCAN DFPT permittivity and Born charges with their ground state (14 atoms, 32 k-points, further k-points of its own for the field's response): 23 s on 16 vCPUs (AMD EPYC).", "r²SCAN+rVV10 single point with band energies, 2 runs (14 atoms, 3×3×3 k-mesh): 16 s (bands at 49 k-points) and 32 s (bands at 204 k-points) on 16 vCPUs (AMD EPYC).", "r²SCAN+rVV10 single point with band energies (14 atoms, 3×3×3 k-mesh, bands at 1 k-point): 9 s on 4 vCPUs (AMD EPYC).", "Together these used 37 vCPU-minutes."]}}